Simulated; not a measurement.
{"formula": "Ac2MgHfO6", "space_group": "P2_1/c", "property": "electric field gradients and quadrupole couplings", "method": {"name": "r²SCAN", "program": "dft", "known_error": "In our tests on 74 crystals, 83 quadrupole couplings of various elements lay typically 10% from the measured ones, and within 25% four times in five, though small ones can be far off."}, "notes": ["The gradients are for atoms at rest. Vzz is the tensor's principal value of largest size. A coupling is the size of eQVzz/h, for the isotope's tabulated quadrupole moment Q (Stone, IAEA, INDC(NDS)-0833, 2021). A site's number counts its element's sites in the structure's order.", "Spin–orbit coupling is left out, which can move the gradients at and beside Hf. In our tests it moved some heavy elements' by next to nothing, and Bi's in Bi₂Se₃ by over half.", "We haven't compared a gradient at Ac with measurement, so the known error doesn't cover it.", "The remaining notes are on the crystal's structure and ground state.", "The gap in r²SCAN is typically 20 to 30% too narrow, by our tests.", "With spin–orbit coupling a gap in r²SCAN is usually too narrow, so it needn't be nearer the real one than the gap without."], "caution": "Some of these results are doubtful; see the notes after them.", "structure": {"cell": {"a": 5.788, "b": 5.794, "c": 10.011, "beta": 125.23}, "sites": [["Mg", "2a", 0, 0, 0], ["Ac", "4e", 0.243, 0.0264, 0.7492], ["Hf", "2d", 0.5, 0, 0.5], ["O", "4e", 0.1815, 0.2176, 0.4607], ["O", "4e", 0.2416, 0.7202, 0.4593], ["O", "4e", 0.3264, 0.0162, 0.2516]], "relaxed_in": "r²SCAN", "starting_structure": "a calculated one from the Alexandria database"}, "values": {"sites": {"Mg": {"Vzz_1e21_V_per_m2": -0.122, "asymmetry": 0.93, "Vzz_axis": "at 40° to its shortest bond (to O)", "isotope": "25Mg", "quadrupole_coupling_size_MHz": 0.589, "highest_NQR_line_MHz": 0.158}, "Ac": {"Vzz_1e21_V_per_m2": -23.7, "asymmetry": 0.26}, "Hf": {"Vzz_1e21_V_per_m2": -3.18, "asymmetry": 0.87, "isotope": "177Hf", "quadrupole_coupling_size_MHz": 259, "highest_NQR_line_MHz": 51.1}, "O1": {"Vzz_1e21_V_per_m2": 1.57, "asymmetry": 0.48, "isotope": "17O", "quadrupole_coupling_size_MHz": 0.973, "highest_NQR_line_MHz": 0.28}, "O2": {"Vzz_1e21_V_per_m2": 1.51, "asymmetry": 0.52, "isotope": "17O", "quadrupole_coupling_size_MHz": 0.935, "highest_NQR_line_MHz": 0.268}, "O3": {"Vzz_1e21_V_per_m2": 1.22, "asymmetry": 0.55, "isotope": "17O", "quadrupole_coupling_size_MHz": 0.755, "highest_NQR_line_MHz": 0.215}}}, "ground_state": {"method": "r²SCAN", "program": "dft", "energy_above_hull_meV_per_atom": 0, "magnetic_order": "none"}, "notes_on_the_results": {"notes": ["Where the asymmetry is near 1, Vzz's sign and axis say little."]}, "run_times": {"this_property": ["r²SCAN single point with electric field gradients (20 atoms, 150 k-points): 13 s on 16 vCPUs (Intel Xeon)."]}}